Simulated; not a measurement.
{"property": "hyperfine couplings of a paramagnetic defect, as ESR and ENDOR would see them", "host": "silicon", "formula": "Si", "defect": "Cr on a site of Si", "symbol": "Cr_Si", "charge": -1, "spin_S": "3/2", "method": "Every coupling is calculated by DFT, and not measured, in the plane-wave PAW program VASP 6.6.1 (a patched build), with the tensors as in Szász, Hornos, Marsman and Gali (Phys. Rev. B 88, 075202). Each is under its method's name: the screened hybrid HSE06; DD-PBE0, an unscreened hybrid with a share of 1/ε∞ = 0.089 of exact exchange (with ε∞ from HSE06 in our DFT code); the meta-GGA r²SCAN; or the GGA PBEsol. With less exact exchange a trapped carrier tends to spread further. The cell has 216 sites, on r²SCAN's lattice from our DFT code, with the Γ point alone, a cutoff of 400 eV and the PAW files Cr_pv and Si_GW. The starting structure and the spin came from an earlier search over sites, shapes and spins, in r²SCAN and HSE06 in our DFT code. That state was first relaxed more tightly in HSE06 in that program. HSE06 relaxed it at that spin, aiming at forces under 0.05 eV/Å. Each method was then made self-consistent at that one structure and spin, from HSE06's orbitals. To show the one k-point's error, which is probably smaller in the hybrids, PBEsol was also run on a 2×2×2 Monkhorst–Pack mesh. The contact term includes VASP's perturbative term for the core's polarisation at Cr, which VASP finds with a GGA's potential in every method. It leaves out the frozen core's polarisation at Si. No zero-field splitting is given, since this method can't give one for spins on heavier atoms or on separate anions. The calculation is scalar-relativistic, with no spin–orbit coupling, and so has no g shift and no orbital term. It has no vibrations either. Nuclear spins, moments and abundances are from EasySpin's table, after Stone (IAEA INDC(NDS)-0658 and 0650).", "lab_check": "For transition-metal guests' own nuclei, the method missed its check against 28 measured couplings: HSE06's median error in a coupling's size was 39%, with 8 within 30%. DD-PBE0's was 39%, r²SCAN's 51% and PBEsol's 48%. Even the 16 d³ and d⁵ ions of V to Fe, which have little orbital moment, were all too small in size in HSE06, by 30 to 57%. The 5 d⁷ and d⁸ ions of Co, Ni and Cu, whose orbital term is left out, were all too large, by 15 to 216%. For nuclei other than transition-metal guests' own, the method passed its check against 73 measured couplings of 45 centres: HSE06's median error in a coupling's size was 7%, with 65 within 30%. DD-PBE0's was 7%, r²SCAN's 10% and PBEsol's 19%. HSE06's median error in 16 measured quadrupole couplings' sizes was 8%, and 58 of 71 centres had the point group of their source's model. Signs weren't checked, and many of the measured values were read from abstracts or from others' tables. Another 8 measured centres have no finished calculation.", "known_error": "In tests in HSE06 on a few centres, the largest coupling of the atom with the most spin changed by up to 7% in a cell twice as large (5 centres, in SiC, AlN, Si₃N₄ and HfO₂), by up to 3% with a higher cutoff and finer grids (9 centres), and by under 1% when relaxed further (10). In the first two of those tests, weaker couplings changed by up to 11% and 6%. All of those were at the Γ point. For five more centres in smaller cells of InGaZnO₄, In₂O₃ and ZnO, three of them at a mean-value point, the higher cutoff and finer grids changed none by over 4%. In narrower gaps the spin reaches further, and the errors are larger: for Se⁺ in Si, in PBEsol, 512 sites on a mesh changed the nearest Si's coupling by about 20%, and a weaker one by over a factor of two. Each PAW file was tested on a few small radicals or free ions, against all-electron X2C in PySCF in the same functional, with the coupling's operator by our own code. Each isotope below has VASP's error in a for the worst test with s-like spin, and for the worst with pure p or d spin, whose a comes from polarisation alone, where there was such a test. Those errors are percentages of the all-electron HSE06 value, and a positive one lies on the side away from zero. With p or d spin, much of r²SCAN's and PBEsol's difference from HSE06 in a is this error in the core's treatment, so b and the atoms' spins compare the functionals more fairly. The field gradients weren't tested in that way. Quadrupole couplings of B, Zn, Ga, Ge and In may be somewhat off. Searching 47 defects again, with three times the random moves, found a state that was over 0.1 eV lower at 5 of their 154 stable charges (3%), all in oxides.", "definitions": "Couplings are for H = S·A·I, with the state's whole spin S, and include the sign of the isotope's magnetic moment. The isotropic part a is the contact term. The axial part b is half of the dipolar principal value of largest size, so an axial tensor has a + 2b along its axis and a − b across it. At g = 2, 28.0 MHz splits a line by 1 mT. Vzz is the electric field gradient's principal value of largest size, and η is |Vxx − Vyy|/|Vzz|. In the methods other than HSE06, b and Vzz are from the principal values whose axes lie nearest to HSE06's. An atom's spin is the net spin, in electrons, of all the space that is nearer to it than to any other atom, so a vacancy's is shared among its neighbours. The parts by angular momentum are those within its PAW sphere, which misses much of a diffuse orbital and can take in some of a neighbour's. Places are in Å from the defect's middle. They and the axes are in the Cartesian frame of the primitive cell below. A small v is a vacancy.", "notes": ["In PBEsol the largest coupling of the atom with the most spin differs between the one k-point and the mesh by 27% of the larger, so the other methods' values may be rough too.", "Spin lies in the d shell of Cr. Except in high-spin d⁵ and octahedral d³, the missing orbital term can change its couplings by up to a factor of three, or even their sign.", "The energy changes little in HSE06 as the spin is shared otherwise among its atoms, so a real centre may share it otherwise, or show an average."], "structure_in_HSE06": {"in_words": "One Cr lies on a 4-fold site of Si, with 4 Si at 2.41 to 2.44 Å.", "atoms_as_element_x_y_z_spin": ["Cr 0.00 0.00 0.00 3.56", "Si 1.16 -1.50 1.50 -0.05", "Si 1.16 1.50 -1.50 -0.05", "Si -1.54 1.34 1.34 -0.15", "Si -1.54 -1.34 -1.34 -0.15"]}, "spin_on_all_atoms_by_element": {"HSE06": {"Cr": 3.56, "Si": -0.56}, "DD-PBE0": {"Cr": 3.25, "Si": -0.25}, "r²SCAN": {"Cr": 3.29, "Si": -0.29}, "PBEsol": {"Cr": 2.85, "Si": 0.15}, "PBEsol on the mesh": {"Cr": 3.0, "Si": 0.0}}, "isotopes": {"⁵³Cr": {"I": "3/2", "γ/2π_MHz/T": -2.411, "Q_barn": -0.15, "natural_abundance_percent": 9.501, "tests_on_radicals": {"with pure d spin": {"all_electron_a_in_HSE06_MHz": 62.9, "VASP's_error_percent": {"HSE06": 1, "r²SCAN": 27, "PBEsol": 7}}}}, "²⁹Si": {"I": "1/2", "γ/2π_MHz/T": -8.465, "natural_abundance_percent": 4.6832, "tests_on_radicals": {"with s-like spin": {"all_electron_a_in_HSE06_MHz": -416, "VASP's_error_percent": {"HSE06": 1, "r²SCAN": -5, "PBEsol": 2}}, "with pure p spin": {"all_electron_a_in_HSE06_MHz": -145, "VASP's_error_percent": {"HSE06": 3, "r²SCAN": -15, "PBEsol": 8}}, "VASP's_error_in_b_in_HSE06_percent": -1}}}, "about_the_shells": "No symmetry was imposed on the runs. The approximate point group has those of the crystal's operations that keep the nearby atoms within 0.07 Å (0.2 Å in a flexible network, if its bonds match), and the main spins and their couplings within 15%, in HSE06 or on a mesh if one was run. Spins and tensors are averaged over it, since the supercell and its k-point often have less symmetry than the defect. Where they split like nuclei by more than that, the group found is too low. A shell is the nuclei of one element that lie about as far from the defect's middle and whose principal values match within about 5% of the largest, by symmetry or by chance. Its values are their mean, and its place, neighbours and axis are those of one of them. Only the defect's own atoms, those with the most spin and the most strongly coupled are given, and none that lies nearly as close to the defect's image in the next cell. The values are for one frozen structure, whose spin can be gathered on fewer atoms than ESR finds. A real centre that hops or tunnels between like distortions shows their average, and one on another of the host's sites may differ.", "approximate_point_group": "C2v", "shells": [{"nucleus": "⁵³Cr", "count": 1, "role": "the defect's own and the one with the most spin in HSE06", "place_Å": "0.00 0.00 0.00", "neighbours": "4 Si at 2.41 to 2.44 Å", "spin_on_each_atom": {"HSE06": 3.563, "DD-PBE0": 3.254, "r²SCAN": 3.288, "PBEsol": 2.852, "PBEsol on the mesh": 3.0}, "spin_in_its_sphere_in_HSE06": {"s": 0.041, "p": 0.01, "d": 3.284}, "isotropic_a_MHz": {"HSE06": 11.9, "DD-PBE0": 9.8, "r²SCAN": -3.73, "PBEsol": 7.97, "PBEsol on the mesh": 8.98}, "core's_part_of_a_in_HSE06_MHz": 63.5, "axial_b_MHz": {"HSE06": -2.56, "DD-PBE0": -2.14, "r²SCAN": -2.26, "PBEsol": -0.47, "PBEsol on the mesh": -1.32}, "principal_values_in_HSE06_MHz": [16.2, 12.6, 6.76], "axis_of_b_in_HSE06": "0.00 -0.71 0.71", "quadrupole_coupling_eQVzz/h_MHz": {"HSE06": 33.3, "DD-PBE0": 31.6, "r²SCAN": 32.0, "PBEsol": 22.0, "PBEsol on the mesh": 26.7}, "η_in_HSE06": 0.36}, {"nucleus": "²⁹Si", "count": 2, "place_Å": "-1.54 -1.34 -1.34", "from_the_nearest_atom_with_the_most_spin_Å": 2.44, "neighbours": "3 Si at 2.35 to 2.36 Å and 1 Cr at 2.44 Å", "spin_on_each_atom": {"HSE06": -0.147, "DD-PBE0": -0.092, "r²SCAN": -0.105, "PBEsol": -0.056, "PBEsol on the mesh": -0.058}, "spin_in_its_sphere_in_HSE06": {"s": -0.027, "p": -0.079, "d": 0.011}, "isotropic_a_MHz": {"HSE06": 77.8, "DD-PBE0": 59.2, "r²SCAN": 64.4, "PBEsol": 45.0, "PBEsol on the mesh": 48.7}, "axial_b_MHz": {"HSE06": 5.86, "DD-PBE0": 4.24, "r²SCAN": 4.42, "PBEsol": 3.05, "PBEsol on the mesh": 3.2}, "principal_values_in_HSE06_MHz": [89.5, 72.0, 71.9], "axis_of_b_in_HSE06": "0.57 0.58 0.58"}, {"nucleus": "²⁹Si", "count": 2, "place_Å": "1.16 -1.50 1.50", "from_the_nearest_atom_with_the_most_spin_Å": 2.41, "neighbours": "3 Si at 2.30 to 2.35 Å and 1 Cr at 2.41 Å", "spin_on_each_atom": {"HSE06": -0.053, "DD-PBE0": -0.019, "r²SCAN": -0.028, "PBEsol": -0.019, "PBEsol on the mesh": -0.012}, "spin_in_its_sphere_in_HSE06": {"s": -0.015, "p": -0.043, "d": 0.007}, "isotropic_a_MHz": {"HSE06": 43.0, "DD-PBE0": 36.6, "r²SCAN": 39.9, "PBEsol": 34.3, "PBEsol on the mesh": 32.1}, "axial_b_MHz": {"HSE06": 2.17, "DD-PBE0": 1.13, "r²SCAN": 1.29, "PBEsol": 1.21, "PBEsol on the mesh": 1.2}, "principal_values_in_HSE06_MHz": [47.3, 40.9, 40.7], "axis_of_b_in_HSE06": "0.63 -0.55 0.55"}, {"nucleus": "²⁹Si", "count": 2, "place_Å": "-0.20 -2.81 2.81", "from_the_nearest_atom_with_the_most_spin_Å": 3.98, "neighbours": "4 Si at 2.30 to 2.36 Å", "spin_on_each_atom": {"HSE06": 0.016, "DD-PBE0": 0.018, "r²SCAN": 0.018, "PBEsol": 0.008, "PBEsol on the mesh": 0.017}, "spin_in_its_sphere_in_HSE06": {"s": 0.003, "p": 0.004, "d": 0.001}, "isotropic_a_MHz": {"HSE06": -8.54, "DD-PBE0": -9.15, "r²SCAN": -9.97, "PBEsol": -6.69, "PBEsol on the mesh": -9.49}, "axial_b_MHz": {"HSE06": -0.69, "DD-PBE0": -0.61, "r²SCAN": -0.64, "PBEsol": -0.18, "PBEsol on the mesh": -0.5}, "principal_values_in_HSE06_MHz": [-9.92, -7.9, -7.78], "axis_of_b_in_HSE06": "0.48 0.62 -0.62"}, {"nucleus": "²⁹Si", "count": 4, "place_Å": "-2.90 -2.72 0.00", "from_the_nearest_atom_with_the_most_spin_Å": 3.97, "neighbours": "4 Si at 2.35 to 2.36 Å", "spin_on_each_atom": {"HSE06": 0.004, "DD-PBE0": 0.009, "r²SCAN": 0.012, "PBEsol": 0.009, "PBEsol on the mesh": 0.012}, "spin_in_its_sphere_in_HSE06": {"s": 0.003, "p": 0.004, "d": -0.002}, "isotropic_a_MHz": {"HSE06": -8.75, "DD-PBE0": -10.7, "r²SCAN": -11.7, "PBEsol": -9.0, "PBEsol on the mesh": -11.3}, "axial_b_MHz": {"HSE06": -0.47, "DD-PBE0": -0.57, "r²SCAN": -0.65, "PBEsol": -0.41, "PBEsol on the mesh": -0.55}, "principal_values_in_HSE06_MHz": [-9.69, -8.44, -8.13], "axis_of_b_in_HSE06": "0.61 0.54 -0.58"}, {"nucleus": "²⁹Si", "count": 2, "place_Å": "-1.55 -4.08 -4.08", "from_the_nearest_atom_with_the_most_spin_Å": 5.97, "neighbours": "4 Si at 2.36 Å", "spin_on_each_atom": {"HSE06": -0.014, "DD-PBE0": -0.01, "r²SCAN": -0.01, "PBEsol": -0.005, "PBEsol on the mesh": -0.007}, "spin_in_its_sphere_in_HSE06": {"s": -0.001, "p": -0.005, "d": -0.001}, "isotropic_a_MHz": {"HSE06": 3.7, "DD-PBE0": 2.34, "r²SCAN": 3.03, "PBEsol": 1.13, "PBEsol on the mesh": 2.01}, "axial_b_MHz": {"HSE06": 0.56, "DD-PBE0": 0.41, "r²SCAN": 0.42, "PBEsol": 0.29, "PBEsol on the mesh": 0.3}, "principal_values_in_HSE06_MHz": [4.82, 3.19, 3.09], "axis_of_b_in_HSE06": "0.60 0.57 0.57"}, {"nucleus": "²⁹Si", "count": 2, "place_Å": "1.17 -4.14 4.14", "from_the_nearest_atom_with_the_most_spin_Å": 5.97, "neighbours": "4 Si at 2.33 to 2.36 Å", "spin_on_each_atom": {"HSE06": 0.01, "DD-PBE0": 0.013, "r²SCAN": 0.015, "PBEsol": 0.008, "PBEsol on the mesh": 0.013}, "spin_in_its_sphere_in_HSE06": {"s": 0.001, "p": 0.004}, "isotropic_a_MHz": {"HSE06": -3.61, "DD-PBE0": -5.6, "r²SCAN": -6.27, "PBEsol": -10.5, "PBEsol on the mesh": -7.74}, "axial_b_MHz": {"HSE06": -0.47, "DD-PBE0": -0.6, "r²SCAN": -0.63, "PBEsol": -0.25, "PBEsol on the mesh": -0.43}, "principal_values_in_HSE06_MHz": [-4.55, -3.18, -3.09], "axis_of_b_in_HSE06": "-0.48 0.62 -0.62"}, {"nucleus": "²⁹Si", "count": 2, "place_Å": "-0.20 -2.71 -2.71", "from_the_nearest_atom_with_the_most_spin_Å": 3.83, "neighbours": "4 Si at 2.36 Å", "spin_on_each_atom": {"HSE06": -0.01, "DD-PBE0": -0.005, "r²SCAN": -0.002, "PBEsol": 0.002, "PBEsol on the mesh": -0.001}, "spin_in_its_sphere_in_HSE06": {"s": 0.001, "p": -0.001, "d": -0.002}, "isotropic_a_MHz": {"HSE06": -3.98, "DD-PBE0": -5.76, "r²SCAN": -6.5, "PBEsol": -7.54, "PBEsol on the mesh": -6.14}, "axial_b_MHz": {"HSE06": -0.24, "DD-PBE0": -0.14, "r²SCAN": -0.18, "PBEsol": 0.02, "PBEsol on the mesh": -0.2}, "principal_values_in_HSE06_MHz": [-4.47, -3.84, -3.62], "axis_of_b_in_HSE06": "0.54 0.60 0.60"}], "agreement_between_methods": {"about": "Each is against HSE06. The overlap is 1 − Σ|s − s′|/Σ(|s| + |s′|) over all atoms, and is 1 where their spins are the same. The counts and the mean are over the shells above that have a principal value of 5 MHz or more in HSE06, and the mean is of the changes' sizes, in the principal value whose axis lies nearest to that of HSE06's largest.", "DD-PBE0": {"overlap_of_the_atoms'_spins": 0.92, "shells_with_the_same_sign_of_a": "5 of 5", "same_strongest_shell": true, "mean_change_in_the_largest_principal_value_percent": 17}, "r²SCAN": {"overlap_of_the_atoms'_spins": 0.93, "shells_with_the_same_sign_of_a": "4 of 5", "same_strongest_shell": true, "mean_change_in_the_largest_principal_value_percent": 35}, "PBEsol": {"overlap_of_the_atoms'_spins": 0.81, "shells_with_the_same_sign_of_a": "5 of 5", "same_strongest_shell": true, "mean_change_in_the_largest_principal_value_percent": 29}}, "host_crystal": {"space_group": "Fd-3m", "primitive_cell_Å": ["0.0000 2.7221 -2.7221", "-2.7221 -2.7221 0.0000", "0.0000 2.7221 2.7221"], "supercell_matrix": [[-3, -6, -3], [-3, 0, 3], [-3, 0, -3]], "nearest_image_Å": 16.3}, "run_times": ["a rough start in PBEsol or PBEsol+U, an HSE06 relaxation, and the couplings in HSE06 and then in the three other methods, and in PBEsol on a mesh, in VASP (216 atoms): 5,858 s on 32 vCPUs (AMD EPYC)."]}